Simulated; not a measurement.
{"formula": "Ti6IrPt5", "space_group": "C2/m", "property": "Bader charges", "method": {"name": "r²SCAN, with Bader's analysis of the density", "program": "our DFT code", "known_error": "In our tests on over 100 crystals, our DFT code's and VASP's mean charges of an element differed by 0.01 e in the median, and by about 0.3 e at most, in perchlorates, where our DFT code's match a calculation with all the electrons."}, "notes": ["Sites are numbered by element in the order of the structure's list, and are given only where an element's atoms differ by 0.05 e or more.", "A Bader charge is not an oxidation state: in a salt it's usually smaller, and in an alloy it also counts how the atoms share the space.", "Our own script averages the atoms' charges, and gives any maximum of the density on a bond between two like atoms of a non-metal or metalloid to those atoms.", "Electrons between the atoms, as in an electride, count as an atom's unless the density has a maximum there.", "The values leave out spin–orbit coupling.", "The remaining notes are on the crystal's structure and ground state.", "r²SCAN can give a metal moments that are too large, or that the real one lacks, and can choose the wrong order."], "values": {"mean_charges_e": {"Ti": 1.43, "Ir": -1.48, "Pt": -1.42}, "charges_of_unlike_sites_e": {"Pt1": -1.46, "Pt2": -1.4, "Pt3": -1.41}, "mean_basin_volumes_Å3": {"Ti": 9.7, "Ir": 21.0, "Pt": 20.9}}, "structure": {"cell": {"a": 13.647, "b": 5.661, "c": 4.752, "beta": 92.55}, "sites": [["Ti", "4g", 0, 0.2471, 0], ["Ti", "8j", 0.164, 0.2482, 0.6661], ["Ir", "2c", 0, 0, 0.5], ["Pt", "2d", 0, 0.5, 0.5], ["Pt", "4i", 0.1683, 0, 0.169], ["Pt", "4i", 0.3328, 0, 0.8322]], "relaxed_in": "r²SCAN", "starting_structure": "a calculated one from the Alexandria database"}, "ground_state": {"method": "r²SCAN", "program": "our DFT code", "energy_above_hull_meV_per_atom": 21, "magnetic_order": "antiferromagnetic"}, "run_times": {"this_property": ["Our DFT code, r²SCAN single point with Bader charges (24 atoms, 288 k-points, spin-polarised): 98 s on 16 vCPUs (AMD EPYC)."]}}